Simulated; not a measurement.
{"formula": "Zr3CoN", "space_group": "Cmcm", "property": "plasma frequency and Fermi velocity", "method": {"name": "r²SCAN", "program": "The DFT code and BoltzTraP2 26.3.1", "known_error": "In our tests on 28 metals, its plasma frequencies missed the measured ones by 13% in the median and were mostly too high, most of all in the magnets Fe and FeSn, at 1.7 and 2.6 times the measured."}, "notes": ["BoltzTraP2 interpolated the bands from 599 irreducible k-points. The sums over the Fermi surface are at 300 K, without spin–orbit coupling. The plasma frequency is Drude's, unscreened. All electrons are taken to have one mean free path λ, which isn't calculated. Correlations that make electrons heavier are left out.", "These are the figures of the magnetic order that is given, and can change much with that order.", "The remaining notes are on the crystal's structure and ground state.", "r²SCAN can give a metal moments that are too large, or that the real one lacks, and can choose the wrong order."], "caution": "The crystal's structure or ground state is in some doubt; see the notes after the results.", "values": {"plasma_frequency_eV": 2.91, "rms_fermi_velocity_1e5_m_per_s": 3.47, "resistivity_times_mean_free_path_1e-16_ohm_m2": 21.3, "lowest_plasma_frequency_eV": 2.37, "highest_plasma_frequency_eV": 3.6, "resistivity_times_mean_free_path_along_best_axis_1e-16_ohm_m2": 14.1, "resistivity_times_mean_free_path_along_worst_axis_1e-16_ohm_m2": 32.6, "spin_polarisation_of_current_percent": 22}, "structure": {"cell": {"a": 3.289, "b": 11.207, "c": 8.777}, "sites": [["Zr", "4c", 0, 0.0646, 0.25], ["Zr", "8f", 0, 0.3678, 0.0634], ["Co", "4c", 0, 0.7479, 0.25], ["N", "4a", 0, 0, 0]], "relaxed_in": "r²SCAN", "starting_structure": "a calculated one, made by putting other elements into a structure from the Materials Project or the Crystallography Open Database and relaxing it with the learned potential PET-OMat"}, "ground_state": {"method": "r²SCAN", "program": "dft", "energy_above_hull_meV_per_atom": 0, "magnetic_order": "ferromagnetic", "kind_of_order_is_decided_in_this_method": false}, "notes_on_the_results": {"notes": ["The plasma frequency is 3.60 eV along a, 2.60 along b and 2.37 along c, with a root mean square of 2.91.", "The resistivity times λ is 14.1 × 10⁻¹⁶ Ω m² along a, 25.8 along b and 32.6 along c, with a harmonic mean of 21.3.", "The mean plasma frequency is 2.27 eV for the majority spin and 1.81 eV for the minority spin, which add in squares. In these sums the two spins have 0.23 and 0.20 states per eV and atom, with root-mean-square velocities of 3.74 and 3.15 × 10⁵ m/s. With one relaxation time, the current's spin polarisation is 22%, in favour of the majority spin.", "The remaining notes are on the crystal's structure and ground state.", "The magnetic order is undecided, since the lowest states are too close to rank with confidence."]}, "run_times": {"this_property": ["r²SCAN single point with band energies, 5 runs (10 atoms, 640 k-points, spin-polarised): from 13 s (bands at 96 k-points) to 42 s (bands at 599 k-points) on 16 vCPUs (AMD EPYC), summing to 2.6 min.", "BoltzTraP2, band interpolation and Boltzmann transport, 3 runs (10 atoms, 13 bands): from 5 s (96 irreducible k-points) to 8 s (599 irreducible k-points) on 4 vCPUs (AMD EPYC), summing to 18 s.", "Together these used 43 vCPU-minutes."]}}